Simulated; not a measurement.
{"series": "Ions by the loss of Me from BMe₃₋ₙFₙ, in the gas", "what_changes": "the number of Me ligands that F replaces, n", "about": "These values are gathered from the members' own records, and the series may have further members that aren't given here. A pair of members is compared in the methods that have both. The methods disagree on it if two put it in opposite orders, each by more than any stated margin, and it's otherwise too close to tell if one is within that margin. Signs are counted likewise. A percentage is null where the mean size is within the margin. Agreement between methods doesn't show that they're right.", "quantities": [{"quantity": "the threshold at 0 K of dissociative attachment, with the electron on what is lost, in eV", "methods_and_checks": ["A threshold is the least energy that an electron has to bring for the parts at rest, with no barrier or resonance calculated, and a negative one means that the step gives out energy. Single points in PySCF, in a triple-zeta basis with diffuse functions (quadruple zeta for CCSD(T)), on ωB97X-D3(BJ) structures, with a shared spin–orbit shift and, unless the value is vertical, zero-point energy. A member may never have been made. Each ion has the lowest form that any start reached. Other isomers weren't searched for, and may lie lower. Thresholds of attachment aren't checked against measurements."], "members": [{"member": "e⁻ + BMe3 → BMe2 + CH3⁻", "ωB97M-V": 4.43, "PBE0-D3(BJ)": 4.37, "r²SCAN-D4": 4.2, "B2GP-PLYP-D3(BJ)": 4.37, "CCSD(T)": 4.35}, {"member": "e⁻ + BMe2F → BMeF + CH3⁻", "ωB97M-V": 4.54, "PBE0-D3(BJ)": 4.48, "r²SCAN-D4": 4.32, "B2GP-PLYP-D3(BJ)": 4.48, "CCSD(T)": 4.45}, {"member": "e⁻ + BMeF2 → BF2 + CH3⁻", "ωB97M-V": 4.71, "PBE0-D3(BJ)": 4.64, "r²SCAN-D4": 4.48, "B2GP-PLYP-D3(BJ)": 4.64, "CCSD(T)": 4.61}], "agreement": {"margin": 0.05, "all methods": {"on_each_member's_sign": {"agree": 3, "disagree": 0}, "on_each_pair's_order": {"agree": 3, "disagree": 0}}, "PBE0-D3(BJ) against ωB97M-V": {"on_each_member's_sign": {"agree": 3, "disagree": 0}, "on_each_pair's_order": {"agree": 3, "disagree": 0}, "mean_difference": -0.0633, "mean_absolute_difference_as_percent_of_the_mean_size": 1.4, "mean_absolute_difference_in_changes_between_members_as_percent_of_their_mean_size": 3.6}, "r²SCAN-D4 against ωB97M-V": {"on_each_member's_sign": {"agree": 3, "disagree": 0}, "on_each_pair's_order": {"agree": 3, "disagree": 0}, "mean_difference": -0.227, "mean_absolute_difference_as_percent_of_the_mean_size": 5.0, "mean_absolute_difference_in_changes_between_members_as_percent_of_their_mean_size": 3.6}, "B2GP-PLYP-D3(BJ) against ωB97M-V": {"on_each_member's_sign": {"agree": 3, "disagree": 0}, "on_each_pair's_order": {"agree": 3, "disagree": 0}, "mean_difference": -0.0633, "mean_absolute_difference_as_percent_of_the_mean_size": 1.4, "mean_absolute_difference_in_changes_between_members_as_percent_of_their_mean_size": 3.6}, "CCSD(T) against ωB97M-V": {"on_each_member's_sign": {"agree": 3, "disagree": 0}, "on_each_pair's_order": {"agree": 3, "disagree": 0}, "mean_difference": -0.09, "mean_absolute_difference_as_percent_of_the_mean_size": 2.0, "mean_absolute_difference_in_changes_between_members_as_percent_of_their_mean_size": 7.1}}}, {"quantity": "the threshold at 0 K of dissociative ionisation, in eV", "methods_and_checks": ["A threshold is the least energy that an electron has to bring for the parts at rest, with no barrier or resonance calculated, and a negative one means that the step gives out energy. Single points in PySCF, in a triple-zeta basis with diffuse functions (quadruple zeta for CCSD(T)), on ωB97X-D3(BJ) structures, with a shared spin–orbit shift and, unless the value is vertical, zero-point energy. A member may never have been made. Each ion has the lowest form that any start reached. Other isomers weren't searched for, and may lie lower. The check that follows covers only the members that are marked as within it. On 16 measured thresholds of dissociative ionisation (of halomethanes, three hydrides and three carbonyls), ωB97M-V is off by a mean of 0.25 eV (2.1%), which passes the limit of 3% that was set beforehand, as do its trends."], "members": [{"member": "e⁻ + BMe3 → BMe2⁺ + CH3 + 2 e⁻", "ωB97M-V": 10.35, "PBE0-D3(BJ)": 10.37, "r²SCAN-D4": 10.18, "B2GP-PLYP-D3(BJ)": 10.31, "CCSD(T)": 10.47}, {"member": "e⁻ + BMe2F → BMeF⁺ + CH3 + 2 e⁻", "ωB97M-V": 11.37, "PBE0-D3(BJ)": 11.4, "r²SCAN-D4": 11.23, "B2GP-PLYP-D3(BJ)": 11.33, "CCSD(T)": 11.42}], "agreement": {"margin": 0.05, "all methods": {"on_each_member's_sign": {"agree": 2, "disagree": 0}, "on_each_pair's_order": {"agree": 1, "disagree": 0}}, "PBE0-D3(BJ) against ωB97M-V": {"on_each_member's_sign": {"agree": 2, "disagree": 0}, "on_each_pair's_order": {"agree": 1, "disagree": 0}, "mean_difference": 0.025, "mean_absolute_difference_as_percent_of_the_mean_size": 0.2, "mean_absolute_difference_in_changes_between_members_as_percent_of_their_mean_size": 1.0}, "r²SCAN-D4 against ωB97M-V": {"on_each_member's_sign": {"agree": 2, "disagree": 0}, "on_each_pair's_order": {"agree": 1, "disagree": 0}, "mean_difference": -0.155, "mean_absolute_difference_as_percent_of_the_mean_size": 1.4, "mean_absolute_difference_in_changes_between_members_as_percent_of_their_mean_size": 2.9}, "B2GP-PLYP-D3(BJ) against ωB97M-V": {"on_each_member's_sign": {"agree": 2, "disagree": 0}, "on_each_pair's_order": {"agree": 1, "disagree": 0}, "mean_difference": -0.04, "mean_absolute_difference_as_percent_of_the_mean_size": 0.4, "mean_absolute_difference_in_changes_between_members_as_percent_of_their_mean_size": 0.0}, "CCSD(T) against ωB97M-V": {"on_each_member's_sign": {"agree": 2, "disagree": 0}, "on_each_pair's_order": {"agree": 1, "disagree": 0}, "mean_difference": 0.085, "mean_absolute_difference_as_percent_of_the_mean_size": 0.8, "mean_absolute_difference_in_changes_between_members_as_percent_of_their_mean_size": 6.9}}}, {"quantity": "the threshold at 0 K of dissociative attachment, with the electron on what remains, in eV", "methods_and_checks": ["A threshold is the least energy that an electron has to bring for the parts at rest, with no barrier or resonance calculated, and a negative one means that the step gives out energy. Single points in PySCF, in a triple-zeta basis with diffuse functions (quadruple zeta for CCSD(T)), on ωB97X-D3(BJ) structures, with a shared spin–orbit shift and, unless the value is vertical, zero-point energy. A member may never have been made. Each ion has the lowest form that any start reached. Other isomers weren't searched for, and may lie lower. Thresholds of attachment aren't checked against measurements."], "members": [{"member": "e⁻ + BMe3 → BMe2⁻ + CH3", "ωB97M-V": 4.43, "PBE0-D3(BJ)": 4.41, "r²SCAN-D4": 4.23, "B2GP-PLYP-D3(BJ)": 4.36, "CCSD(T)": 4.24}, {"member": "e⁻ + BMe2F → BMeF⁻ + CH3", "ωB97M-V": 4.19, "PBE0-D3(BJ)": 4.21, "r²SCAN-D4": 4.05, "B2GP-PLYP-D3(BJ)": 4.19, "CCSD(T)": 4.08}], "agreement": {"margin": 0.05, "all methods": {"on_each_member's_sign": {"agree": 2, "disagree": 0}, "on_each_pair's_order": {"agree": 1, "disagree": 0}}, "PBE0-D3(BJ) against ωB97M-V": {"on_each_member's_sign": {"agree": 2, "disagree": 0}, "on_each_pair's_order": {"agree": 1, "disagree": 0}, "mean_difference": 0.0, "mean_absolute_difference_as_percent_of_the_mean_size": 0.5, "mean_absolute_difference_in_changes_between_members_as_percent_of_their_mean_size": 16.7}, "r²SCAN-D4 against ωB97M-V": {"on_each_member's_sign": {"agree": 2, "disagree": 0}, "on_each_pair's_order": {"agree": 1, "disagree": 0}, "mean_difference": -0.17, "mean_absolute_difference_as_percent_of_the_mean_size": 3.9, "mean_absolute_difference_in_changes_between_members_as_percent_of_their_mean_size": 25.0}, "B2GP-PLYP-D3(BJ) against ωB97M-V": {"on_each_member's_sign": {"agree": 2, "disagree": 0}, "on_each_pair's_order": {"agree": 1, "disagree": 0}, "mean_difference": -0.035, "mean_absolute_difference_as_percent_of_the_mean_size": 0.8, "mean_absolute_difference_in_changes_between_members_as_percent_of_their_mean_size": 29.2}, "CCSD(T) against ωB97M-V": {"on_each_member's_sign": {"agree": 2, "disagree": 0}, "on_each_pair's_order": {"agree": 1, "disagree": 0}, "mean_difference": -0.15, "mean_absolute_difference_as_percent_of_the_mean_size": 3.5, "mean_absolute_difference_in_changes_between_members_as_percent_of_their_mean_size": 33.3}}}]}